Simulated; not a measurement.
{"formula": "IrPS", "space_group": "P2_1/c", "property": "refractive index and optical absorption", "method": {"name": "r²SCAN by independent particles, moved to HSE06's gap, without excitons, local fields, phonons or spin–orbit coupling", "program": "dft", "known_error": "In our tests on 54 crystals with direct gaps over 1.2 eV, it missed the refractive index measured below the gap by 3% on average, while Abbe numbers were about a quarter too high, and absorption near the edge was often only half the measured."}, "notes": ["If p, d or f levels of Ir form a band edge, spin–orbit coupling mixes them, which can shrink the spread between polarisations.", "The onsets share the error of HSE06's gap. In our tests on nine compounds of Pd, Pt or Ir without moments, none an oxide, fluoride or chloride, HSE06 missed the measured gap by 0.3 eV on average, either way.", "Coordinates of k are in the reciprocal axes of the conventional cell.", "The remaining notes are on the crystal's structure and ground state.", "The gap in r²SCAN is typically 20 to 30% too narrow, by our tests."], "values": {"refractive_index_at_long_wavelengths": 3.45, "electronic_permittivity": 11.9, "refractive_index_at_589_nm": 3.83, "refractive_index_at_589_nm_by_polarisation": {"along b": 3.78, "at 44° from c": 3.78, "at 32° from a": 3.92}, "birefringence_at_long_wavelengths": 0.037, "birefringence_at_589_nm": 0.137, "abbe_number": null, "onset_of_direct_absorption_at_1_per_μm_eV": 2.53, "onset_above_band_gap_eV": 0.4, "onset_of_direct_absorption_at_10_per_μm_eV": 2.81, "direct_absorption_at_589_nm_per_μm": 0, "efficiency_of_an_ideal_solar_cell_0.5_μm_thick_by_direct_absorption_percent": 9.7}, "structure": {"cell": {"a": 5.838, "b": 5.673, "c": 5.8, "beta": 102.1}, "sites": [["Ir", "4e", 0.2428, 0.008, 0.2483], ["P", "4e", 0.1451, 0.1157, 0.8534], ["S", "4e", 0.3433, 0.6146, 0.1606]], "relaxed_in": "r²SCAN", "starting_structure": "a calculated one from the Alexandria database"}, "ground_state": {"method": "r²SCAN", "program": "dft", "energy_above_hull_meV_per_atom": 41, "magnetic_order": "none"}, "notes_on_the_results": {"notes": ["Every transition is moved up by 0.59 eV, which makes the least direct gap 2.51 eV, as in HSE06. The band gap in HSE06 is 2.12 eV, and without phonons nothing is absorbed between the two.", "The transition across r²SCAN's least direct gap, at a point near k = (0.5, 0, −0.33), is allowed: its Kane energy 2|p|²/m is 1.98 eV, as a mean over polarisations.", "Some polarisation reaches 1 per μm at 2.51 eV, and at 2.81 eV all of them do, a spread of 0.30 eV. The first polarisation lies at 27° from a and the last along b, 90° apart.", "Up to 10 eV, the mean ε₂, smoothed by 0.1 eV, has a peak of 19 at 5.0 eV.", "The mean index rises by 0.5050 from 656 to 486 nm, for an Abbe number of 5.6, which doesn't count, since the crystal absorbs at or near those wavelengths.", "Sunlight (AM1.5G) offers 12.0 mA/cm² above the band gap of 2.12 eV, of which a film 500 nm thick on a mirror, with no reflection at its front, absorbs 5.8 by direct transitions. With only the radiative loss of a perfect absorber with that gap, a film's efficiency would be 9.7%. With so indirect a gap a real film also absorbs with a phonon's help, as silicon does, and could be far more efficient.", "The remaining notes are on the crystal's structure and ground state.", "The crystal lies 41 meV per atom above another structure of this formula, one built by analogy with a form of IrSbS, in space group Pca2_1."]}, "run_times": {"this_property": ["HSE06 single point with band energies (12 atoms, 48 k-points, bands at 8 k-points): 18 s on 16 vCPUs (AMD EPYC).", "r²SCAN single point with independent-particle optics (12 atoms, 90 k-points, 116 bands, k·p interpolation between the k-points): 50 s on 4 vCPUs (AMD EPYC).", "r²SCAN single point with independent-particle optics (12 atoms, 90 k-points, 1 k-point for the optics, 39 empty bands): 17 s on 4 vCPUs (AMD EPYC).", "Together these used 9.3 vCPU-minutes."]}}